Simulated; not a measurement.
{"material": "amorphous Ti₀.₆Zr₀.₄O₂ on GaN", "family": "amorphous insulators on GaN and silicon carbide", "design": {"channel": "GaN", "host": "Ti", "guest": "Zr", "share": 0.4, "nitrogen": 0}, "what": "one periodic stack of amorphous Ti₀.₆Zr₀.₄O₂ and GaN(0001), with two interfaces", "formula": "Ga120Ti21Zr14H18N120O79", "method": "Quenched from the melt with the learned potential PET-MAD, and partly relaxed in r²SCAN with the channel's inner planes held. The barriers use this stack's line-up, HSE06 edges for the channel, and dielectric-dependent PBE0 edges for the vibrating glass. The channel is two mirrored halves, whose backs are capped with hydrogen and face each other across a gap.", "check_against_measurements": {"summary": "Barriers for holes were compared with 18 photoemission values from three groups, mostly of simple oxides on GaN. A change of insulator within one group's values was 0.63 eV off, against 1.03 eV for predicting no change, but among the metal oxides alone it was hardly better than predicting no change. Barriers for electrons failed the same check (1.6 eV off, no better than no change), and oxynitrides, the interface's own dipole and the other properties are unchecked.", "properties": {"barrier for holes": {"bar": "missed, with an error in a change of 0.63 eV, where 0.5 was allowed and predicting no change gives 1.03", "least_change_taken_as_resolved": "0.65 eV"}}, "failed": {"barrier for electrons": "an error in a change of 1.63 eV, against a bar of 0.50 and 1.60 for predicting no change"}}, "known_limit": "Against 12 measured cases on GaN and SiC, ten of this method's conduction edges were within about 0.8 eV, as often high as low. MgO's was about 3 eV too low, and that of an oxide of Al and Ti 1.5 eV too high. So a change in the barrier for electrons between insulators was no better than predicting none.", "caveats": ["By our own rule, a cell is partly crystallised if its cations' strongest Bragg peak is over half a perfect crystal's. Glassy ones have 0.15 to 0.4 of it, and some lie between.", "The hybrid's gaps of these glasses can miss those of real films by about 2 eV either way. Silica's is 9.9 eV against a measured 8.9 (Afanas'ev and Stesmans, 2000), and MgO's barriers on GaN are 2.3 eV for holes and 0.1 for electrons, against a measured 1.2 and 2.8 (Supardan and colleagues, 2019)."], "against_photoemission": "This very pair wasn't compared. In the check's TiO₂ on GaN, the insulator's conduction edge over the channel's valence edge is 0.53 eV above one group's measured value, and the barrier for holes is 0.34 eV above one group's measured value. This design may miss by another amount.", "quench_ps": 13.8, "partly_crystallised": false, "strongest_bragg_peak_of_the_cations": 0.425, "barriers_ev": {"electrons": 0.416, "holes": 1.402}, "r2scan_gap_at_one_k_point_ev": 2.198, "largest_force_left_ev_angstrom": 0.125, "structure_from_learned_potential": {"lattice_angstrom": [[9.567, 5.524, 0.0], [-9.567, 5.524, 0.0], [0.0, 0.0, 44.268]], "sites_fractional": [["Ga", 0.0012, 0.5037, 0.6339], ["Ga", 0.1651, 0.8323, 0.6352], ["Ga", 0.0006, 0.001, 0.6334], ["Ga", 0.1676, 0.3353, 0.6311], ["Ga", 0.3344, 0.6678, 0.6348], ["Ga", 0.332, 0.1682, 0.6335], ["Ga", 0.5007, 0.4994, 0.6348], ["Ga", 0.6701, 0.8431, 0.6362], ["Ga", 0.5019, 0.0012, 0.6331], ["Ga", 0.6669, 0.3337, 0.6331], ["Ga", 0.8332, 0.6692, 0.6346], ["Ga", 0.8367, 0.1717, 0.6329], ["N", 0.1674, 0.6685, 0.6198], ["N", 0.3311, 0.9995, 0.6198], ["N", 0.1664, 0.1661, 0.6182], ["N", 0.3366, 0.503, 0.6196], ["N", 0.5004, 0.8332, 0.6199], ["N", 0.5003, 0.3327, 0.6194], ["N", 0.6662, 0.6714, 0.6213], ["N", 0.8372, 0.005, 0.6192], ["N", 0.6681, 0.1679, 0.6189], ["N", 0.8338, 0.5032, 0.6196], ["N", 0.0012, 0.8345, 0.6197], ["N", 0.0019, 0.3391, 0.6186], ["Ga", 0.167, 0.6672, 0.5755], ["Ga", 0.3325, 0.9997, 0.5756], ["Ga", 0.1666, 0.1659, 0.5747], ["Ga", 0.3344, 0.5011, 0.5753], ["Ga", 0.5004, 0.833, 0.5757], ["Ga", 0.5, 0.3334, 0.5753], ["Ga", 0.6667, 0.6678, 0.5763], ["Ga", 0.8338, 0.0004, 0.5753], ["Ga", 0.6666, 0.1666, 0.575], ["Ga", 0.8338, 0.5007, 0.5754], ["Ga", 0.0007, 0.8335, 0.5755], ["Ga", 0.9998, 0.334, 0.5748], ["N", 0.0, 0.5, 0.5607], ["N", 0.1667, 0.8333, 0.5607], ["N", 0.0, 0.0, 0.5607], ["N", 0.1667, 0.3333, 0.5607], ["N", 0.3333, 0.6667, 0.5607], ["N", 0.3333, 0.1667, 0.5607], ["N", 0.5, 0.5, 0.5607], ["N", 0.6667, 0.8333, 0.5607], ["N", 0.5, 0.0, 0.5607], ["N", 0.6667, 0.3333, 0.5607], ["N", 0.8333, 0.6667, 0.5607], ["N", 0.8333, 0.1667, 0.5607], ["Ga", 0.0, 0.5, 0.5165], ["Ga", 0.1667, 0.8333, 0.5165], ["Ga", 0.0, 0.0, 0.5165], ["Ga", 0.1667, 0.3333, 0.5165], ["Ga", 0.3333, 0.6667, 0.5165], ["Ga", 0.3333, 0.1667, 0.5165], ["Ga", 0.5, 0.5, 0.5165], ["Ga", 0.6667, 0.8333, 0.5165], ["Ga", 0.5, 0.0, 0.5165], ["Ga", 0.6667, 0.3333, 0.5165], ["Ga", 0.8333, 0.6667, 0.5165], ["Ga", 0.8333, 0.1667, 0.5165], ["N", 0.1667, 0.6667, 0.502], ["N", 0.3333, 1.0, 0.502], ["N", 0.1667, 0.1667, 0.502], ["N", 0.3333, 0.5, 0.502], ["N", 0.5, 0.8333, 0.502], ["N", 0.5, 0.3333, 0.502], ["N", 0.6667, 0.6667, 0.502], ["N", 0.8333, 1.0, 0.502], ["N", 0.6667, 0.1667, 0.502], ["N", 0.8333, 0.5, 0.502], ["N", 0.0, 0.8333, 0.502], ["N", 1.0, 0.3333, 0.502], ["Ga", 0.1667, 0.6667, 0.4578], ["Ga", 0.3333, 1.0, 0.4578], ["Ga", 0.1667, 0.1667, 0.4578], ["Ga", 0.3333, 0.5, 0.4578], ["Ga", 0.5, 0.8333, 0.4578], ["Ga", 0.5, 0.3333, 0.4578], ["Ga", 0.6667, 0.6667, 0.4578], ["Ga", 0.8333, 1.0, 0.4578], ["Ga", 0.6667, 0.1667, 0.4578], ["Ga", 0.8333, 0.5, 0.4578], ["Ga", 0.0, 0.8333, 0.4578], ["Ga", 1.0, 0.3333, 0.4578], ["N", 0.0, 0.5, 0.4433], ["N", 0.1667, 0.8333, 0.4433], ["N", 0.0, 0.0, 0.4433], ["N", 0.1667, 0.3333, 0.4433], ["N", 0.3333, 0.6667, 0.4433], ["N", 0.3333, 0.1667, 0.4433], ["N", 0.5, 0.5, 0.4433], ["N", 0.6667, 0.8333, 0.4433], ["N", 0.5, 0.0, 0.4433], ["N", 0.6667, 0.3333, 0.4433], ["N", 0.8333, 0.6667, 0.4433], ["N", 0.8333, 0.1667, 0.4433], ["Ga", 0.0, 0.5, 0.3991], ["Ga", 0.1667, 0.8333, 0.3991], ["Ga", 0.0, 0.0, 0.3991], ["Ga", 0.1667, 0.3333, 0.3991], ["Ga", 0.3333, 0.6667, 0.3991], ["Ga", 0.3333, 0.1667, 0.3991], ["Ga", 0.5, 0.5, 0.3991], ["Ga", 0.6667, 0.8333, 0.3991], ["Ga", 0.5, 0.0, 0.3991], ["Ga", 0.6667, 0.3333, 0.3991], ["Ga", 0.8333, 0.6667, 0.3991], ["Ga", 0.8333, 0.1667, 0.3991], ["N", 0.1667, 0.6667, 0.3847], ["N", 0.3333, 1.0, 0.3847], ["N", 0.1667, 0.1667, 0.3847], ["N", 0.3333, 0.5, 0.3847], ["N", 0.5, 0.8333, 0.3847], ["N", 0.5, 0.3333, 0.3847], ["N", 0.6667, 0.6667, 0.3847], ["N", 0.8333, 1.0, 0.3847], ["N", 0.6667, 0.1667, 0.3847], ["N", 0.8333, 0.5, 0.3847], ["N", 0.0, 0.8333, 0.3847], ["N", 1.0, 0.3333, 0.3847], ["H", 0.3333, 1.0, 0.3616], ["H", 0.1667, 0.1667, 0.3616], ["H", 0.3333, 0.5, 0.3616], ["H", 0.5, 0.8333, 0.3616], ["H", 0.6667, 0.6667, 0.3616], ["H", 0.6667, 0.1667, 0.3616], ["H", 0.8333, 0.5, 0.3616], ["H", 0.0, 0.8333, 0.3616], ["H", 1.0, 0.3333, 0.3616], ["Ga", 0.9998, 0.4988, 0.0002], ["Ga", 0.1653, 0.8316, 0.0004], ["Ga", 0.0012, 0.9998, 0.001], ["Ga", 0.1664, 0.3358, 0.9993], ["Ga", 0.335, 0.6642, 0.9994], ["Ga", 0.3299, 0.1673, 0.0005], ["Ga", 0.4974, 0.4984, 0.9998], ["Ga", 0.6703, 0.8342, 0.0027], ["Ga", 0.4989, 0.9977, 0.9974], ["Ga", 0.6613, 0.3311, 0.9996], ["Ga", 0.8304, 0.6646, 0.0025], ["Ga", 0.8337, 0.1686, 0.9999], ["N", 0.1686, 0.6657, 0.014], ["N", 0.334, 0.9997, 0.0135], ["N", 0.1642, 0.1685, 0.0146], ["N", 0.3329, 0.4997, 0.015], ["N", 0.4997, 0.8338, 0.0138], ["N", 0.4977, 0.332, 0.0149], ["N", 0.6622, 0.6634, 0.0158], ["N", 0.8365, 0.004, 0.0151], ["N", 0.6619, 0.1637, 0.0136], ["N", 0.8303, 0.4964, 0.0145], ["N", 0.9999, 0.8321, 0.0156], ["N", 0.0003, 0.3341, 0.0149], ["Ga", 0.1673, 0.6664, 0.0583], ["Ga", 0.3342, 0.0002, 0.058], ["Ga", 0.1664, 0.1675, 0.0586], ["Ga", 0.3333, 0.4999, 0.0585], ["Ga", 0.4995, 0.8337, 0.0582], ["Ga", 0.5, 0.3333, 0.0586], ["Ga", 0.6653, 0.6655, 0.0592], ["Ga", 0.8345, 0.0013, 0.0588], ["Ga", 0.6656, 0.1658, 0.0579], ["Ga", 0.8328, 0.499, 0.0586], ["Ga", 0.0004, 0.8334, 0.0591], ["Ga", 0.0003, 0.3335, 0.0585], ["N", 0.0, 0.5, 0.0731], ["N", 0.1667, 0.8333, 0.0731], ["N", 0.0, 0.0, 0.0731], ["N", 0.1667, 0.3333, 0.0731], ["N", 0.3333, 0.6667, 0.0731], ["N", 0.3333, 0.1667, 0.0731], ["N", 0.5, 0.5, 0.0731], ["N", 0.6667, 0.8333, 0.0731], ["N", 0.5, 0.0, 0.0731], ["N", 0.6667, 0.3333, 0.0731], ["N", 0.8333, 0.6667, 0.0731], ["N", 0.8333, 0.1667, 0.0731], ["Ga", 0.0, 0.5, 0.1173], ["Ga", 0.1667, 0.8333, 0.1173], ["Ga", 0.0, 0.0, 0.1173], ["Ga", 0.1667, 0.3333, 0.1173], ["Ga", 0.3333, 0.6667, 0.1173], ["Ga", 0.3333, 0.1667, 0.1173], ["Ga", 0.5, 0.5, 0.1173], ["Ga", 0.6667, 0.8333, 0.1173], ["Ga", 0.5, 0.0, 0.1173], ["Ga", 0.6667, 0.3333, 0.1173], ["Ga", 0.8333, 0.6667, 0.1173], ["Ga", 0.8333, 0.1667, 0.1173], ["N", 0.1667, 0.6667, 0.1318], ["N", 0.3333, 1.0, 0.1318], ["N", 0.1667, 0.1667, 0.1318], ["N", 0.3333, 0.5, 0.1318], ["N", 0.5, 0.8333, 0.1318], ["N", 0.5, 0.3333, 0.1318], ["N", 0.6667, 0.6667, 0.1318], ["N", 0.8333, 1.0, 0.1318], ["N", 0.6667, 0.1667, 0.1318], ["N", 0.8333, 0.5, 0.1318], ["N", 0.0, 0.8333, 0.1318], ["N", 1.0, 0.3333, 0.1318], ["Ga", 0.1667, 0.6667, 0.176], ["Ga", 0.3333, 1.0, 0.176], ["Ga", 0.1667, 0.1667, 0.176], ["Ga", 0.3333, 0.5, 0.176], ["Ga", 0.5, 0.8333, 0.176], ["Ga", 0.5, 0.3333, 0.176], ["Ga", 0.6667, 0.6667, 0.176], ["Ga", 0.8333, 1.0, 0.176], ["Ga", 0.6667, 0.1667, 0.176], ["Ga", 0.8333, 0.5, 0.176], ["Ga", 0.0, 0.8333, 0.176], ["Ga", 1.0, 0.3333, 0.176], ["N", 0.0, 0.5, 0.1905], ["N", 0.1667, 0.8333, 0.1905], ["N", 0.0, 0.0, 0.1905], ["N", 0.1667, 0.3333, 0.1905], ["N", 0.3333, 0.6667, 0.1905], ["N", 0.3333, 0.1667, 0.1905], ["N", 0.5, 0.5, 0.1905], ["N", 0.6667, 0.8333, 0.1905], ["N", 0.5, 0.0, 0.1905], ["N", 0.6667, 0.3333, 0.1905], ["N", 0.8333, 0.6667, 0.1905], ["N", 0.8333, 0.1667, 0.1905], ["Ga", 0.0, 0.5, 0.2347], ["Ga", 0.1667, 0.8333, 0.2347], ["Ga", 0.0, 0.0, 0.2347], ["Ga", 0.1667, 0.3333, 0.2347], ["Ga", 0.3333, 0.6667, 0.2347], ["Ga", 0.3333, 0.1667, 0.2347], ["Ga", 0.5, 0.5, 0.2347], ["Ga", 0.6667, 0.8333, 0.2347], ["Ga", 0.5, 0.0, 0.2347], ["Ga", 0.6667, 0.3333, 0.2347], ["Ga", 0.8333, 0.6667, 0.2347], ["Ga", 0.8333, 0.1667, 0.2347], ["N", 0.1667, 0.6667, 0.2491], ["N", 0.3333, 1.0, 0.2491], ["N", 0.1667, 0.1667, 0.2491], ["N", 0.3333, 0.5, 0.2491], ["N", 0.5, 0.8333, 0.2491], ["N", 0.5, 0.3333, 0.2491], ["N", 0.6667, 0.6667, 0.2491], ["N", 0.8333, 1.0, 0.2491], ["N", 0.6667, 0.1667, 0.2491], ["N", 0.8333, 0.5, 0.2491], ["N", 0.0, 0.8333, 0.2491], ["N", 1.0, 0.3333, 0.2491], ["H", 0.3333, 1.0, 0.2722], ["H", 0.1667, 0.1667, 0.2722], ["H", 0.3333, 0.5, 0.2722], ["H", 0.5, 0.8333, 0.2722], ["H", 0.6667, 0.6667, 0.2722], ["H", 0.6667, 0.1667, 0.2722], ["H", 0.8333, 0.5, 0.2722], ["H", 0.0, 0.8333, 0.2722], ["H", 1.0, 0.3333, 0.2722], ["O", 0.3812, 0.525, 0.8301], ["O", 0.7583, 0.0427, 0.8685], ["Ti", 0.4624, 0.0885, 0.8125], ["O", 0.6437, 0.3296, 0.9568], ["O", 0.117, 0.4558, 0.8103], ["Ti", 0.2768, 0.4946, 0.9297], ["O", 0.4502, 0.6217, 0.9062], ["Ti", 0.7583, 0.202, 0.8675], ["O", 0.5532, 0.3766, 0.7369], ["O", 0.0485, 0.1072, 0.8404], ["O", 0.2787, 0.3114, 0.7257], ["O", 0.3343, 0.4859, 0.7767], ["O", 0.602, 0.5082, 0.8299], ["O", 0.0062, 0.0012, 0.6765], ["Ti", 0.464, 0.4443, 0.7141], ["O", 0.0218, 0.7323, 0.7428], ["O", 0.5007, 0.621, 0.7244], ["O", 0.3059, 0.1508, 0.676], ["O", 0.0109, 0.1768, 0.7216], ["O", 0.5846, 0.0886, 0.7846], ["Ti", 0.7483, 0.8703, 0.8671], ["O", 0.315, 0.1678, 0.9593], ["Zr", 0.4864, 0.3398, 0.9308], ["O", 0.8504, 0.699, 0.7991], ["O", 0.6527, 0.1846, 0.9051], ["O", 0.3888, 0.7698, 0.7843], ["Ti", 0.8595, 0.829, 0.9398], ["O", 0.4101, 0.9703, 0.8451], ["Ti", 0.3718, 0.3677, 0.8068], ["Ti", 0.8515, 0.6093, 0.8796], ["O", 0.6975, 0.8495, 0.9617], ["Zr", 0.8184, 0.3376, 0.9337], ["O", 0.1979, 0.2525, 0.7964], ["O", 0.9045, 0.3394, 0.8918], ["O", 0.6953, 0.3435, 0.6748], ["Ti", 0.644, 0.7608, 0.7426], ["O", 0.8296, 0.4843, 0.8497], ["Zr", 0.3451, 0.0086, 0.6974], ["O", 0.1595, 0.9989, 0.7239], ["O", 0.5151, 0.9001, 0.8983], ["O", 0.3922, 0.1361, 0.9105], ["Ti", 0.1841, 0.2229, 0.8715], ["Zr", 0.4733, 0.5095, 0.8717], ["O", 0.759, 0.6621, 0.7377], ["O", 0.8341, 0.208, 0.9601], ["O", 0.1424, 0.8897, 0.8444], ["Zr", 0.1759, 0.6472, 0.7037], ["O", 0.8527, 0.2071, 0.6745], ["Ti", 0.6775, 0.3933, 0.823], ["Ti", 0.1706, 0.9107, 0.7575], ["O", 0.9594, 0.2146, 0.7799], ["O", 0.5947, 0.7209, 0.8539], ["Ti", 0.4535, 0.9187, 0.7591], ["O", 0.4634, 0.0902, 0.7353], ["Ti", 0.2493, 0.8291, 0.8613], ["Zr", 0.9447, 0.8281, 0.7063], ["O", 0.4764, 0.4732, 0.9586], ["Zr", 0.7853, 0.0466, 0.707], ["O", 0.0691, 0.951, 0.7817], ["Zr", 0.1352, 0.3346, 0.7524], ["Ti", 0.698, 0.7034, 0.8149], ["Ti", 0.149, 0.1771, 0.6956], ["O", 0.6254, 0.2208, 0.8405], ["Zr", 0.1872, 0.005, 0.9289], ["O", 0.6099, 0.7088, 0.7822], ["O", 0.1391, 0.3564, 0.8646], ["O", 0.1657, 0.823, 0.6787], ["O", 0.8135, 0.6813, 0.9619], ["O", 0.6946, 0.9076, 0.6752], ["O", 0.492, 0.0129, 0.6739], ["O", 0.9899, 0.5107, 0.9588], ["O", 0.2621, 0.8725, 0.9043], ["O", 0.0072, 0.9823, 0.9591], ["Ti", 0.3038, 0.5962, 0.8043], ["O", 0.319, 0.9672, 0.7853], ["O", 0.1635, 0.548, 0.9093], ["O", 0.1147, 0.0907, 0.9001], ["O", 0.9909, 0.8107, 0.916], ["O", 0.1338, 0.4974, 0.735], ["O", 0.1648, 0.8305, 0.9589], ["O", 0.8028, 0.8971, 0.8235], ["O", 0.6022, 0.9107, 0.739], ["O", 0.0445, 0.6573, 0.8776], ["O", 0.478, 0.2657, 0.8009], ["O", 0.8506, 0.6951, 0.6756], ["O", 0.2926, 0.834, 0.7315], ["O", 0.7362, 0.8257, 0.908], ["Ti", 0.0257, 0.2497, 0.8162], ["Zr", 0.9977, 0.91, 0.8234], ["O", 0.8534, 0.7636, 0.8607], ["O", 0.8268, 0.9006, 0.7271], ["O", 0.7532, 0.4217, 0.7857], ["O", 0.1616, 0.3063, 0.6718], ["O", 0.6121, 0.4753, 0.8938], ["Zr", 0.6375, 0.2647, 0.7512], ["Ti", 0.8335, 0.3531, 0.695], ["Ti", 0.4801, 0.0261, 0.9154], ["O", 0.3105, 0.6557, 0.6763], ["O", 0.3255, 0.3646, 0.9052], ["O", 0.748, 0.2016, 0.7253], ["O", 0.8591, 0.5394, 0.9164], ["O", 0.8997, 0.2856, 0.8373], ["O", 0.2399, 0.6688, 0.8442], ["Ti", 0.8458, 0.5934, 0.7579], ["O", 0.4984, 0.9738, 0.9542], ["O", 0.3511, 0.3001, 0.8494], ["O", 0.362, 0.6624, 0.9572], ["Zr", 0.5419, 0.796, 0.9314], ["Zr", 0.0566, 0.4817, 0.8593], ["Zr", 0.0761, 0.6711, 0.9266], ["O", 0.4966, 0.4639, 0.6753], ["O", 0.829, 0.4553, 0.7315], ["O", 0.1756, 0.375, 0.9586], ["O", 0.9996, 0.507, 0.6775]]}, "structure_after_r2scan": {"lattice_angstrom": [[9.567, 5.524, 0.0], [-9.567, 5.524, 0.0], [0.0, 0.0, 44.268]], "sites_fractional": [["Ga", 0.0015, 0.5031, 0.6339], ["Ga", 0.1654, 0.8318, 0.6353], ["Ga", 0.0016, 0.0006, 0.6337], ["Ga", 0.1677, 0.334, 0.6311], ["Ga", 0.3346, 0.6671, 0.6346], ["Ga", 0.3322, 0.1671, 0.6337], ["Ga", 0.5005, 0.4981, 0.6348], ["Ga", 0.6706, 0.8431, 0.6362], ["Ga", 0.502, 0.0006, 0.6328], ["Ga", 0.6679, 0.3334, 0.633], ["Ga", 0.8339, 0.6688, 0.6344], ["Ga", 0.8369, 0.1708, 0.633], ["N", 0.1676, 0.6682, 0.6198], ["N", 0.3311, 0.9988, 0.6196], ["N", 0.1669, 0.1655, 0.6182], ["N", 0.3366, 0.5019, 0.6196], ["N", 0.5008, 0.8327, 0.6198], ["N", 0.5008, 0.3319, 0.6194], ["N", 0.6662, 0.6707, 0.6215], ["N", 0.8381, 0.0047, 0.6192], ["N", 0.6688, 0.1675, 0.6188], ["N", 0.8346, 0.503, 0.6195], ["N", 0.0018, 0.8344, 0.6197], ["N", 0.0024, 0.3386, 0.6187], ["Ga", 0.1669, 0.6672, 0.5756], ["Ga", 0.3324, 0.9995, 0.5756], ["Ga", 0.1665, 0.1657, 0.5747], ["Ga", 0.3344, 0.501, 0.5754], ["Ga", 0.5003, 0.8329, 0.5757], ["Ga", 0.4999, 0.3329, 0.5753], ["Ga", 0.6666, 0.6677, 0.5764], ["Ga", 0.834, 0.0004, 0.5754], ["Ga", 0.6669, 0.1667, 0.575], ["Ga", 0.8338, 0.5008, 0.5754], ["Ga", 0.0008, 0.8337, 0.5756], ["Ga", 0.0, 0.3342, 0.5749], ["N", 0.0, 0.5, 0.5607], ["N", 0.1667, 0.8333, 0.5607], ["N", 0.0, 0.0, 0.5607], ["N", 0.1667, 0.3333, 0.5607], ["N", 0.3333, 0.6667, 0.5607], ["N", 0.3333, 0.1667, 0.5607], ["N", 0.5, 0.5, 0.5607], ["N", 0.6667, 0.8333, 0.5607], ["N", 0.5, 0.0, 0.5607], ["N", 0.6667, 0.3333, 0.5607], ["N", 0.8333, 0.6667, 0.5607], ["N", 0.8333, 0.1667, 0.5607], ["Ga", 0.0, 0.5, 0.5165], ["Ga", 0.1667, 0.8333, 0.5165], ["Ga", 0.0, 0.0, 0.5165], ["Ga", 0.1667, 0.3333, 0.5165], ["Ga", 0.3333, 0.6667, 0.5165], ["Ga", 0.3333, 0.1667, 0.5165], ["Ga", 0.5, 0.5, 0.5165], ["Ga", 0.6667, 0.8333, 0.5165], ["Ga", 0.5, 0.0, 0.5165], ["Ga", 0.6667, 0.3333, 0.5165], ["Ga", 0.8333, 0.6667, 0.5165], ["Ga", 0.8333, 0.1667, 0.5165], ["N", 0.1667, 0.6667, 0.502], ["N", 0.3333, 1.0, 0.502], ["N", 0.1667, 0.1667, 0.502], ["N", 0.3333, 0.5, 0.502], ["N", 0.5, 0.8333, 0.502], ["N", 0.5, 0.3333, 0.502], ["N", 0.6667, 0.6667, 0.502], ["N", 0.8333, 1.0, 0.502], ["N", 0.6667, 0.1667, 0.502], ["N", 0.8333, 0.5, 0.502], ["N", 0.0, 0.8333, 0.502], ["N", 1.0, 0.3333, 0.502], ["Ga", 0.1667, 0.6667, 0.4578], ["Ga", 0.3333, 1.0, 0.4578], ["Ga", 0.1667, 0.1667, 0.4578], ["Ga", 0.3333, 0.5, 0.4578], ["Ga", 0.5, 0.8333, 0.4578], ["Ga", 0.5, 0.3333, 0.4578], ["Ga", 0.6667, 0.6667, 0.4578], ["Ga", 0.8333, 1.0, 0.4578], ["Ga", 0.6667, 0.1667, 0.4578], ["Ga", 0.8333, 0.5, 0.4578], ["Ga", 0.0, 0.8333, 0.4578], ["Ga", 1.0, 0.3333, 0.4578], ["N", 0.0, 0.5, 0.4433], ["N", 0.1667, 0.8333, 0.4433], ["N", 0.0, 0.0, 0.4433], ["N", 0.1667, 0.3333, 0.4433], ["N", 0.3333, 0.6667, 0.4433], ["N", 0.3333, 0.1667, 0.4433], ["N", 0.5, 0.5, 0.4433], ["N", 0.6667, 0.8333, 0.4433], ["N", 0.5, 0.0, 0.4433], ["N", 0.6667, 0.3333, 0.4433], ["N", 0.8333, 0.6667, 0.4433], ["N", 0.8333, 0.1667, 0.4433], ["Ga", 0.0, 0.5, 0.3991], ["Ga", 0.1667, 0.8333, 0.3991], ["Ga", 0.0, 0.0, 0.3991], ["Ga", 0.1667, 0.3333, 0.3991], ["Ga", 0.3333, 0.6667, 0.3991], ["Ga", 0.3333, 0.1667, 0.3991], ["Ga", 0.5, 0.5, 0.3991], ["Ga", 0.6667, 0.8333, 0.3991], ["Ga", 0.5, 0.0, 0.3991], ["Ga", 0.6667, 0.3333, 0.3991], ["Ga", 0.8333, 0.6667, 0.3991], ["Ga", 0.8333, 0.1667, 0.3991], ["N", 0.1667, 0.6667, 0.3847], ["N", 0.3333, 1.0, 0.3847], ["N", 0.1667, 0.1667, 0.3847], ["N", 0.3333, 0.5, 0.3847], ["N", 0.5, 0.8333, 0.3847], ["N", 0.5, 0.3333, 0.3847], ["N", 0.6667, 0.6667, 0.3847], ["N", 0.8333, 1.0, 0.3847], ["N", 0.6667, 0.1667, 0.3847], ["N", 0.8333, 0.5, 0.3847], ["N", 0.0, 0.8333, 0.3847], ["N", 1.0, 0.3333, 0.3847], ["H", 0.3333, 1.0, 0.3616], ["H", 0.1667, 0.1667, 0.3616], ["H", 0.3333, 0.5, 0.3616], ["H", 0.5, 0.8333, 0.3616], ["H", 0.6667, 0.6667, 0.3616], ["H", 0.6667, 0.1667, 0.3616], ["H", 0.8333, 0.5, 0.3616], ["H", 0.0, 0.8333, 0.3616], ["H", 1.0, 0.3333, 0.3616], ["Ga", 0.9999, 0.4981, 0.0005], ["Ga", 0.1657, 0.8309, 0.0004], ["Ga", 0.0018, 0.9989, 0.0003], ["Ga", 0.1656, 0.3346, 0.9998], ["Ga", 0.3358, 0.6642, 0.9994], ["Ga", 0.3293, 0.1656, 0.0002], ["Ga", 0.4953, 0.4969, 0.9991], ["Ga", 0.6711, 0.8335, 0.0023], ["Ga", 0.4995, 0.9971, 0.9969], ["Ga", 0.6614, 0.3305, 0.9995], ["Ga", 0.8301, 0.6639, 0.0021], ["Ga", 0.8336, 0.1681, 0.9997], ["N", 0.169, 0.6652, 0.0139], ["N", 0.3346, 0.9989, 0.0132], ["N", 0.1643, 0.1673, 0.0144], ["N", 0.3326, 0.4993, 0.015], ["N", 0.501, 0.8338, 0.0135], ["N", 0.4974, 0.3315, 0.0143], ["N", 0.6616, 0.6619, 0.0153], ["N", 0.8373, 0.0033, 0.0146], ["N", 0.6621, 0.1634, 0.0134], ["N", 0.8304, 0.4959, 0.0143], ["N", 1.0, 0.8314, 0.0153], ["N", 0.9997, 0.3332, 0.015], ["Ga", 0.1673, 0.6663, 0.0583], ["Ga", 0.3344, 0.0001, 0.0579], ["Ga", 0.1663, 0.1672, 0.0585], ["Ga", 0.3334, 0.5, 0.0586], ["Ga", 0.4996, 0.8338, 0.0581], ["Ga", 0.4999, 0.3335, 0.0584], ["Ga", 0.6652, 0.6653, 0.059], ["Ga", 0.8346, 0.0014, 0.0587], ["Ga", 0.6655, 0.1658, 0.0579], ["Ga", 0.8327, 0.499, 0.0585], ["Ga", 0.0003, 0.8334, 0.059], ["Ga", 0.0002, 0.3333, 0.0586], ["N", 0.0, 0.5, 0.0731], ["N", 0.1667, 0.8333, 0.0731], ["N", 0.0, 0.0, 0.0731], ["N", 0.1667, 0.3333, 0.0731], ["N", 0.3333, 0.6667, 0.0731], ["N", 0.3333, 0.1667, 0.0731], ["N", 0.5, 0.5, 0.0731], ["N", 0.6667, 0.8333, 0.0731], ["N", 0.5, 0.0, 0.0731], ["N", 0.6667, 0.3333, 0.0731], ["N", 0.8333, 0.6667, 0.0731], ["N", 0.8333, 0.1667, 0.0731], ["Ga", 0.0, 0.5, 0.1173], ["Ga", 0.1667, 0.8333, 0.1173], ["Ga", 0.0, 0.0, 0.1173], ["Ga", 0.1667, 0.3333, 0.1173], ["Ga", 0.3333, 0.6667, 0.1173], ["Ga", 0.3333, 0.1667, 0.1173], ["Ga", 0.5, 0.5, 0.1173], ["Ga", 0.6667, 0.8333, 0.1173], ["Ga", 0.5, 0.0, 0.1173], ["Ga", 0.6667, 0.3333, 0.1173], ["Ga", 0.8333, 0.6667, 0.1173], ["Ga", 0.8333, 0.1667, 0.1173], ["N", 0.1667, 0.6667, 0.1318], ["N", 0.3333, 1.0, 0.1318], ["N", 0.1667, 0.1667, 0.1318], ["N", 0.3333, 0.5, 0.1318], ["N", 0.5, 0.8333, 0.1318], ["N", 0.5, 0.3333, 0.1318], ["N", 0.6667, 0.6667, 0.1318], ["N", 0.8333, 1.0, 0.1318], ["N", 0.6667, 0.1667, 0.1318], ["N", 0.8333, 0.5, 0.1318], ["N", 0.0, 0.8333, 0.1318], ["N", 1.0, 0.3333, 0.1318], ["Ga", 0.1667, 0.6667, 0.176], ["Ga", 0.3333, 1.0, 0.176], ["Ga", 0.1667, 0.1667, 0.176], ["Ga", 0.3333, 0.5, 0.176], ["Ga", 0.5, 0.8333, 0.176], ["Ga", 0.5, 0.3333, 0.176], ["Ga", 0.6667, 0.6667, 0.176], ["Ga", 0.8333, 1.0, 0.176], ["Ga", 0.6667, 0.1667, 0.176], ["Ga", 0.8333, 0.5, 0.176], ["Ga", 0.0, 0.8333, 0.176], ["Ga", 1.0, 0.3333, 0.176], ["N", 0.0, 0.5, 0.1905], ["N", 0.1667, 0.8333, 0.1905], ["N", 0.0, 0.0, 0.1905], ["N", 0.1667, 0.3333, 0.1905], ["N", 0.3333, 0.6667, 0.1905], ["N", 0.3333, 0.1667, 0.1905], ["N", 0.5, 0.5, 0.1905], ["N", 0.6667, 0.8333, 0.1905], ["N", 0.5, 0.0, 0.1905], ["N", 0.6667, 0.3333, 0.1905], ["N", 0.8333, 0.6667, 0.1905], ["N", 0.8333, 0.1667, 0.1905], ["Ga", 0.0, 0.5, 0.2347], ["Ga", 0.1667, 0.8333, 0.2347], ["Ga", 0.0, 0.0, 0.2347], ["Ga", 0.1667, 0.3333, 0.2347], ["Ga", 0.3333, 0.6667, 0.2347], ["Ga", 0.3333, 0.1667, 0.2347], ["Ga", 0.5, 0.5, 0.2347], ["Ga", 0.6667, 0.8333, 0.2347], ["Ga", 0.5, 0.0, 0.2347], ["Ga", 0.6667, 0.3333, 0.2347], ["Ga", 0.8333, 0.6667, 0.2347], ["Ga", 0.8333, 0.1667, 0.2347], ["N", 0.1667, 0.6667, 0.2491], ["N", 0.3333, 1.0, 0.2491], ["N", 0.1667, 0.1667, 0.2491], ["N", 0.3333, 0.5, 0.2491], ["N", 0.5, 0.8333, 0.2491], ["N", 0.5, 0.3333, 0.2491], ["N", 0.6667, 0.6667, 0.2491], ["N", 0.8333, 1.0, 0.2491], ["N", 0.6667, 0.1667, 0.2491], ["N", 0.8333, 0.5, 0.2491], ["N", 0.0, 0.8333, 0.2491], ["N", 1.0, 0.3333, 0.2491], ["H", 0.3333, 1.0, 0.2722], ["H", 0.1667, 0.1667, 0.2722], ["H", 0.3333, 0.5, 0.2722], ["H", 0.5, 0.8333, 0.2722], ["H", 0.6667, 0.6667, 0.2722], ["H", 0.6667, 0.1667, 0.2722], ["H", 0.8333, 0.5, 0.2722], ["H", 0.0, 0.8333, 0.2722], ["H", 1.0, 0.3333, 0.2722], ["O", 0.3803, 0.514, 0.8291], ["O", 0.7647, 0.0446, 0.8657], ["Ti", 0.4692, 0.0871, 0.8119], ["O", 0.644, 0.3275, 0.9565], ["O", 0.1293, 0.4421, 0.7984], ["Ti", 0.2833, 0.4867, 0.9312], ["O", 0.4546, 0.6181, 0.9063], ["Ti", 0.7667, 0.204, 0.8665], ["O", 0.557, 0.3747, 0.7354], ["O", 0.0519, 0.1042, 0.8402], ["O", 0.2795, 0.3084, 0.7256], ["O", 0.3586, 0.4787, 0.7748], ["O", 0.6016, 0.5006, 0.8295], ["O", 0.0081, 0.9992, 0.6766], ["Ti", 0.4646, 0.4432, 0.7143], ["O", 0.0301, 0.726, 0.7422], ["O", 0.5132, 0.6251, 0.7227], ["O", 0.3043, 0.146, 0.6758], ["O", 0.0123, 0.1757, 0.722], ["O", 0.589, 0.0832, 0.7844], ["Ti", 0.747, 0.8671, 0.8665], ["O", 0.3137, 0.1614, 0.959], ["Zr", 0.4845, 0.3332, 0.931], ["O", 0.8523, 0.6923, 0.7997], ["O", 0.6571, 0.182, 0.9035], ["O", 0.3907, 0.7596, 0.7818], ["Ti", 0.8607, 0.8249, 0.9396], ["O", 0.4169, 0.9658, 0.8446], ["Ti", 0.3795, 0.3618, 0.8055], ["Ti", 0.8817, 0.6311, 0.881], ["O", 0.7004, 0.843, 0.9613], ["Zr", 0.8172, 0.3321, 0.9337], ["O", 0.2038, 0.2457, 0.7962], ["O", 0.9107, 0.3323, 0.893], ["O", 0.6977, 0.3419, 0.6744], ["Ti", 0.6531, 0.7613, 0.7423], ["O", 0.8399, 0.4952, 0.8512], ["Zr", 0.3463, 0.0068, 0.6977], ["O", 0.1626, 0.9956, 0.7246], ["O", 0.5245, 0.8973, 0.8976], ["O", 0.3966, 0.1326, 0.9101], ["Ti", 0.1902, 0.2184, 0.8711], ["Zr", 0.4717, 0.5022, 0.8715], ["O", 0.7703, 0.6629, 0.7381], ["O", 0.8312, 0.2005, 0.9595], ["O", 0.145, 0.8764, 0.8421], ["Zr", 0.1761, 0.6437, 0.7039], ["O", 0.8543, 0.2066, 0.6744], ["Ti", 0.6937, 0.4006, 0.8243], ["Ti", 0.1745, 0.9065, 0.758], ["O", 0.9572, 0.1911, 0.781], ["O", 0.5964, 0.7128, 0.8534], ["Ti", 0.4582, 0.9154, 0.7585], ["O", 0.4675, 0.0876, 0.7352], ["Ti", 0.2561, 0.8223, 0.8596], ["Zr", 0.9505, 0.8244, 0.7063], ["O", 0.4678, 0.4703, 0.9578], ["Zr", 0.7886, 0.0462, 0.7071], ["O", 0.0666, 0.9406, 0.7815], ["Zr", 0.1383, 0.3311, 0.754], ["Ti", 0.6995, 0.6984, 0.8148], ["Ti", 0.1502, 0.1762, 0.696], ["O", 0.6361, 0.2239, 0.8398], ["Zr", 0.1924, 0.9997, 0.9283], ["O", 0.6152, 0.7067, 0.7819], ["O", 0.1529, 0.3585, 0.861], ["O", 0.1636, 0.8218, 0.6788], ["O", 0.8164, 0.6757, 0.9612], ["O", 0.6965, 0.9093, 0.675], ["O", 0.4895, 0.0101, 0.6734], ["O", 0.9914, 0.5047, 0.9588], ["O", 0.2708, 0.8711, 0.9034], ["O", 0.0092, 0.9769, 0.9583], ["Ti", 0.3107, 0.5852, 0.8011], ["O", 0.3242, 0.9625, 0.7852], ["O", 0.169, 0.5401, 0.9095], ["O", 0.119, 0.0784, 0.8984], ["O", 0.9918, 0.8002, 0.9149], ["O", 0.1408, 0.4913, 0.7335], ["O", 0.1681, 0.8271, 0.9586], ["O", 0.8033, 0.8912, 0.8231], ["O", 0.6079, 0.9091, 0.7388], ["O", 0.0624, 0.6608, 0.8791], ["O", 0.4834, 0.2593, 0.7989], ["O", 0.8527, 0.6943, 0.6754], ["O", 0.298, 0.8323, 0.7308], ["O", 0.7417, 0.826, 0.9073], ["Ti", 0.0318, 0.2466, 0.8159], ["Zr", 0.0004, 0.9077, 0.8236], ["O", 0.8605, 0.7703, 0.8609], ["O", 0.8313, 0.8984, 0.7261], ["O", 0.7597, 0.4202, 0.786], ["O", 0.161, 0.3027, 0.6715], ["O", 0.5964, 0.4574, 0.895], ["Zr", 0.6391, 0.2637, 0.7515], ["Ti", 0.8348, 0.3514, 0.6951], ["Ti", 0.4848, 0.0224, 0.9143], ["O", 0.3091, 0.6545, 0.6758], ["O", 0.3181, 0.3583, 0.9048], ["O", 0.7473, 0.1988, 0.725], ["O", 0.865, 0.5352, 0.9155], ["O", 0.9165, 0.3021, 0.8371], ["O", 0.2347, 0.6554, 0.8417], ["Ti", 0.8544, 0.592, 0.7586], ["O", 0.5011, 0.972, 0.9534], ["O", 0.3537, 0.289, 0.8495], ["O", 0.362, 0.6618, 0.9571], ["Zr", 0.5436, 0.7915, 0.9314], ["Zr", 0.0654, 0.4775, 0.8635], ["Zr", 0.0849, 0.6658, 0.9279], ["O", 0.4898, 0.4565, 0.6752], ["O", 0.831, 0.4519, 0.7318], ["O", 0.174, 0.3674, 0.9589], ["O", 0.0002, 0.506, 0.6772]]}, "definitions": "The barrier for holes is the channel's valence edge less the insulator's, and that for electrons is the insulator's conduction edge less the channel's. By our own rule, the glass's valence edge passes over one filled level for every 20 anions, which in oxides usually puts it 0.2 to 0.7 eV under the highest, and with nitrogen can put it further. Its conduction edge passes over up to as many empty levels that are spread over fewer than ten atoms.", "run_times": ["r²SCAN and HSE06 on the channel's crystal (4 atoms): 11 s on 16 vCPUs (Intel Xeon).", "melt, quench and vibrations of the glass with PET-MAD, 6 runs (105 atoms): 2,243 to 2,755 s each on 4 vCPUs (AMD EPYC).", "r²SCAN relaxation of the glass in the DFT code, 6 runs (105 atoms): 144 to 437 s each on 16 vCPUs (AMD EPYC, Intel Xeon).", "levels of the glass in the DFT code, once with HSE06 and twice with dielectric-dependent PBE0, 6 runs (105 atoms): 324 to 544 s each on 16 vCPUs (AMD EPYC, Intel Xeon).", "melt and quench of the insulator on the channel with PET-MAD, 10 runs (282 atoms): 797 to 4,370 s each on 16 vCPUs (AMD EPYC, Intel Xeon).", "r²SCAN relaxation of the stack in the DFT code, 10 runs (372 atoms): 378 to 1,005 s each on 16 vCPUs (AMD EPYC, Intel Xeon)."]}